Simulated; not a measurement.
{"formula": "Ca3Cr2Si3O12", "space_group": "Ia-3d", "property": "the elastic constants, and the bulk, shear and Young's moduli", "method": {"name": "small strains, starting from the crystal as relaxed in r²SCAN", "program": "VASP 6.6.1", "run_in": "r²SCAN", "as_run": ["VASP strained the relaxed crystal, in r²SCAN."], "in_general": "The cell is strained slightly along each independent direction, its atoms are relaxed, and the elastic constants are read from the stresses, in the ground state's own method and magnetic order. The moduli are Hill's means for a dense polycrystal at 0 K. They say how a perfect crystal gives at first, and nothing of when it yields or breaks. Our DFT code, VASP or ABINIT gives the forces and stresses, and our own scripts fit the constants to them. Outside our DFT code they also relax the atoms, and they correct VASP's stress for its cutoff."}, "notes": ["VASP strained the relaxed crystal, in r²SCAN."], "structure": {"cell": {"a": 12.001}, "sites": [["Ca", "24c", 0.125, 0, 0.25], ["Cr", "16a", 0, 0, 0], ["Si", "24d", 0.375, 0, 0.25], ["O", "96h", 0.0392, 0.0478, 0.6544]], "relaxed_in": "r²SCAN", "starting_structure": "a measured one from the Crystallography Open Database"}, "values": {"bulk_modulus_in_GPa": 164, "shear_modulus_in_GPa": 96, "Young's_modulus_in_GPa": 241}, "notes_on_the_results": {"notes": ["Elastic constants in GPa (atoms relaxed under strains of about 1%): C₁₁ = 313, C₁₂ = 89.4, C₄₄ = 86.4.", "A polycrystal, by Hill's mean: bulk modulus 164 GPa, shear modulus 95.8 GPa, Young's modulus 241 GPa, Poisson's ratio 0.26."]}, "run_times": {"this_calculation": ["The learned potential PET-OMat, finite-difference Hessian to precondition DFT's relaxation, 3 runs (80 atoms): 13 to 21 s each on 4 vCPUs (AMD EPYC), summing to 55 s.", "VASP, r²SCAN relaxation in a fixed cell for the elastic constants, 3 runs (80 atoms, 3×3×3 k-mesh, spin-polarised): from 38 min (2 steps) to 2.3 h (4 steps) on 32 vCPUs, summing to 4.4 h.", "Together these used 142 vCPU-hours."]}}